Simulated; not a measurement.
{"film": "amorphous In–Zn oxide (In:Zn = 5:1)", "defect": "one added H", "method": "Plane-wave PAW DFT in VASP 6.6.1, with the potentials In_d, Ga_d_GW, Zn, O and H, at 450 eV, in a periodic amorphous cell of about 72 metal atoms, made self-consistent at the one k-point (¼, ¼, ¼). Each run begins with a rough one in PBEsol, which in a charged cell gives a BRMIX warning, as it starts from neutral atoms. Every run is a single point at a structure that r²SCAN relaxed in our DFT code, in a cell that a learned potential had quenched. A defect's structure is a minimum from a search about one site. It needn't be the lowest there, nor its charge the stable one. The cell has one defect for about 100 O, and a uniform background cancels any charge. Its O are matched to the perfect film's by the least movement, which also names any vacant site, and a distance from the defect is from the nearest of that site and its H. r²SCAN and LAK are meta-GGAs, and HSE06 is a screened hybrid. A quadrupole coupling, as NMR sees it, is C_Q = eQV_zz/h, where V_zz is the largest principal value in size of the electric field gradient at the nucleus, with the atoms at rest and no spin. η is that tensor's asymmetry, from 0 to 1, and near 1 the sign of C_Q means little. Q is 2.85783 for ²H, −25.58 for ¹⁷O, 772 for ¹¹⁵In, 107 for ⁷¹Ga and 122 for ⁶⁷Zn, in mb (Pyykkö, Mol. Phys. 116, 1328, 2018), the last good to 8%. The cores are frozen, so their polarisation is left out. The atoms described are any H, any hydroxyl's O, the nearest metal to any H on metal and, where electrons are trapped, the nearby metal or pair of metals whose spheres gain most s electrons in r²SCAN. Beside an H, those must also match the metals that hold the electrons in our DFT code. If that leaves no O or no metal, the most changed one is added, which is that within 4 Å whose 1s level the defect moves most, up or down. In, Ga and Zn count as bonded to O within 2.65, 2.35 and 2.5 Å, and to H within 2.45, 2.2 and 2.25, and H to O within 1.3.", "film's_making": "The film is modelled by 7 cubic, periodic and stoichiometric cells of 174 atoms, with no surface and no hydrogen of their own. A learned potential cooled each from a melt, at 30 K/ps from 1,900 to 700 K, at no pressure. Most compositions were cooled more slowly, but those like this one then tend to crystallise. 1 more of this film's cells was dropped for beginning to crystallise. r²SCAN relaxed the cells to zero pressure, though a cube keeps a shear stress of about 1 GPa, and aged them: it put a vacancy (neutral, and +2) or a proton at each O, or a hydride beside each metal atom, relaxed, undid that and relaxed again, and kept any form that was over 0.04 eV lower with no O–O or metal–metal bond. A wider search can still find lower ones. A sputtered or ALD film isn't made so, and its structure may differ.", "known_errors": "Against PySCF's r²SCAN with all electrons in 11 small molecules, the gradients at In, Ga and Zn were on average 10 to 12% too small with the usual potentials, and 2 to 4% with semicore ones, which free the next s and p shells. With either they were about 4% too small at O, and 3% too large at H. In four cells of amorphous InGaZnO₄, semicore potentials raised In's by 10%, Ga's by 9% and Zn's by 4%. No value here is corrected for that. In five defects' cells with the usual potentials, a cutoff of 600 eV or four k-points moved an element's in r²SCAN by under 1% on average. No larger cell was tried, and no second code has repeated a film.", "lab_check": "Against seven measured couplings of Zn, Ga and O in crystalline oxides and hydroxides, r²SCAN's median miss was 20%, which misses our bar of 15%, LAK's 20% and HSE06's 18%. r²SCAN's were 20 to 26% too small at three Ga, 43% at the one Zn, and up to 17% too large at three O. With semicore potentials, which we tried afterwards, its median miss was 18%. We found none at In or H, or in a film.", "series": "Quadrupole couplings: added H atoms in amorphous In–Zn oxide (In:Zn = 5:1)", "cell": {"name": "cell 6, site 158", "atoms_with_no_defect": "In60 Zn12 O102", "side_Å": 13.24, "film's_density_g/cm³": 6.63}, "charge": "−1", "hydrogen_is": "a hydroxyl", "atoms_within_4_Å_of_the_defect_or_described_below,_by_their_numbers_in_this_cell,_xyz_in_Å": "H 174: 0.00 0.00 0.00; O 158: -0.26 -0.95 -0.37; O 131: 0.40 1.25 0.37; Zn 62: -1.67 -1.45 0.93; In 54: 1.60 -1.98 -0.25; In 55: 1.70 1.43 -1.44; In 25: -1.66 1.93 0.75; O 150: 2.00 -0.66 -1.92; O 83: -2.82 0.10 0.55; In 22: -0.07 -0.96 -2.71; In 30: 1.97 1.21 1.79; O 149: 2.52 -0.86 1.42; O 161: 0.05 1.15 -3.11; O 142: -2.26 2.18 -1.22; O 156: -2.12 -1.23 -2.38; O 129: -1.18 1.75 2.81; In 15: -0.95 -0.33 3.39; O 126: 0.27 -3.00 -1.90; In 33: -3.28 0.38 -1.54; O 92: 0.92 3.37 -1.38; O 130: 0.99 -3.50 0.95; O 172: 3.04 2.24 0.03; Zn 61: 0.02 -2.82 2.59; O 148: -2.59 -2.95 0.13; O 75: 1.24 0.28 3.73", "about_this_form": ["Its H is bonded as at charge +1, and metals nearby trap the two further electrons. Except in Ga-rich films with no In, such forms nearly always lie over their site's form at +1 in HSE06, even with the Fermi level at the conduction edge.", "The film doesn't go back once this defect is undone, so its changes include a lasting rearrangement."], "nuclei": [{"nucleus": "²H of atom 174", "is": "a hydroxyl's H", "neighbours_(and_how_many_O_each_metal_has)": "nearest O at 1.048 and 1.36 Å; its O has Zn at 1.97 Å (3 O), In at 2.13 Å (6 O), In at 2.36 Å (6 O)", "C_Q_MHz": {"r²SCAN": 0.104, "LAK": 0.096, "HSE06": 0.103}, "η": {"r²SCAN": 0.14, "LAK": 0.16, "HSE06": 0.14}}, {"nucleus": "¹⁷O of atom 158", "is": "a hydroxyl's O", "neighbours_(and_how_many_O_each_metal_has)": "Zn at 1.97 Å (3 O), In at 2.13 Å (6 O), In at 2.36 Å (6 O); H at 1.048 Å", "from_the_defect_Å": 1.05, "in_the_perfect_film": "Zn at 1.87 Å (4 O), Zn at 1.91 Å (4 O), In at 2.03 Å (6 O)", "moved_from_there_Å": 2.47, "in_the_perfect_film_in_r²SCAN": {"C_Q_MHz": 4.11, "η": 0.09}, "C_Q_MHz": {"r²SCAN": 1.64, "LAK": -1.79, "HSE06": 1.63}, "η": {"r²SCAN": 0.72, "LAK": 0.92, "HSE06": 0.68}}, {"nucleus": "¹¹⁵In of atom 15", "is": "a metal with a share of the trapped electrons", "neighbours": "O at 2.17, 2.25, 2.30, 2.32 and 2.45 Å; nearest metal Zn at 2.79 Å", "from_the_defect_Å": 3.53, "in_the_perfect_film": "O at 2.03, 2.12, 2.16, 2.23, 2.24 and 2.35 Å; nearest metal In at 3.07 Å", "moved_from_there_Å": 0.22, "s_electrons_gained_in_r²SCAN": 0.11, "in_the_perfect_film_in_r²SCAN": {"C_Q_MHz": -248, "η": 0.36}, "C_Q_MHz": {"r²SCAN": -301, "LAK": -314, "HSE06": -326}, "η": {"r²SCAN": 0.05, "LAK": 0.04, "HSE06": 0.06}}], "other_atoms_within_4_Å": {"columns": "the atom (and its neighbours), its distance from the defect in Å, C_Q in MHz in the perfect film in r²SCAN, the same here in r²SCAN, LAK and HSE06, and η here in r²SCAN", "rows": ["O 131 (In3, was In4) 1.37 1.86 3.60 3.33 3.82 0.57", "Zn 62 (3 O, was 4 O) 2.40 39.0 -8.1 -7.9 -8.2 0.64", "In 54 (6 O) 2.56 -293 242 240 253 0.73", "In 55 (6 O) 2.65 173 160 159 169 0.64", "In 25 (6 O) 2.65 -291 -210 -208 -220 0.89", "O 150 (In4) 2.86 -1.51 -2.45 -2.30 -2.57 0.28", "O 83 (In3Zn) 2.87 0.72 -1.44 -1.38 -1.44 0.71", "In 22 (6 O, was 5 O) 2.88 241 155 153 163 0.06", "In 30 (6 O, was 7 O) 2.93 -272 185 184 194 0.68", "O 149 (In4) 3.02 2.53 2.59 2.43 2.77 0.65", "O 161 (In3Zn) 3.31 3.28 3.28 3.08 3.39 0.72", "O 142 (In3) 3.37 2.35 3.49 3.16 3.78 0.65", "O 156 (In4, was In3) 3.42 3.52 -2.54 -2.40 2.73 1.00", "O 129 (In4) 3.52 3.20 3.17 2.94 3.37 0.87", "O 126 (In4) 3.56 2.13 -2.46 -2.42 -2.48 0.52", "In 33 (5 O) 3.64 119 124 123 131 0.66", "O 92 (In3Zn, was In4) 3.76 -2.08 -3.62 -3.39 -3.82 0.71", "O 130 (In2Zn2) 3.76 -2.88 2.56 2.35 2.72 0.80", "O 172 (In4) 3.78 2.08 2.26 2.11 2.35 0.37", "Zn 61 (3 O, was 4 O) 3.83 18.6 -15.5 -15.1 -15.4 0.19", "O 148 (In3Zn) 3.93 -2.37 -2.20 -2.14 -2.22 0.73", "O 75 (In4) 3.94 -2.17 1.97 1.90 2.15 0.71"]}, "run_times": ["r²SCAN ground state, with core levels and field gradients, in VASP, 2 runs (174 to 175 atoms): 662 to 717 s each on 16 vCPUs (AMD EPYC, Intel Xeon).", "LAK ground state, with core levels and field gradients, in VASP (175 atoms): 557 s on 16 vCPUs (Intel Xeon).", "HSE06 ground state, with core levels and field gradients, in VASP (175 atoms): 2,646 s on 16 vCPUs (AMD EPYC)."]}